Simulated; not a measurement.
{"formula": "YSc2Ir", "space_group": "Cmcm", "property": "a calculation that gave no result", "of": {"calculation": "magnetocrystalline anisotropy", "settings": {"functional": "r2SCAN", "self-consistent": false}}, "method": {"name": "magnetocrystalline anisotropy, for the crystal as relaxed in r²SCAN", "program": "dft"}, "caution": "The crystal's structure or ground state is in some doubt; see the notes after the results.", "structure": {"cell": {"a": 3.823, "b": 11.601, "c": 8.373}, "sites": [["Y", "4c", 0, 0.0625, 0.25], ["Sc", "8f", 0, 0.3518, 0.0632], ["Ir", "4c", 0, 0.7563, 0.25]], "relaxed_in": "r²SCAN", "starting_structure": "a calculated one from the Alexandria database"}, "ground_state": {"method": "r²SCAN", "program": "dft", "energy_above_hull_meV_per_atom": 61, "magnetic_order": "ferromagnetic", "kind_of_order_is_decided_in_this_method": false}, "notes_on_the_results": {"notes": ["The anisotropy is not settled, since the spins' response to spin–orbit coupling could not be solved.", "The remaining notes are on the crystal's structure and ground state.", "The magnetic order is undecided, since a rougher run with opposed spins, which are slight within the atomic spheres, ended near or below parallel spins and wasn't followed up. DFT often gives a metal weak moments that the real one lacks, so this one's may not be real."]}, "run_times": {"this_calculation": ["r²SCAN single point with force-theorem magnetic anisotropy, stopped by an error (8 atoms, 300 k-points, spin-polarised): 32 s on 16 vCPUs (Intel Xeon)."]}}